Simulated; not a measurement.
{"formula": "Hf2C", "space_group": "R-3m", "property": "Bader charges", "method": {"name": "r²SCAN, with Bader's analysis of the density", "program": "our DFT code", "known_error": "In our tests on over 100 crystals, our DFT code's and VASP's mean charges of an element differed by 0.01 e in the median, and by about 0.3 e at most, in perchlorates, where our DFT code's match a calculation with all the electrons."}, "notes": ["A Bader charge is not an oxidation state: in a salt it's usually smaller, and in an alloy it also counts how the atoms share the space.", "Our own script averages the atoms' charges, and gives any maximum of the density on a bond between two like atoms of a non-metal or metalloid to those atoms.", "Electrons between the atoms, as in an electride, count as an atom's unless the density has a maximum there.", "The values leave out spin–orbit coupling."], "values": {"mean_charges_e": {"Hf": 1.18, "C": -2.36}, "mean_basin_volumes_Å3": {"Hf": 17.3, "C": 14.4}}, "structure": {"cell": {"a": 3.287, "c": 15.724}, "sites": [["Hf", "6c", 0, 0, 0.2546], ["C", "3a", 0, 0, 0]], "relaxed_in": "r²SCAN", "starting_structure": "a calculated one from the Open Quantum Materials Database"}, "ground_state": {"method": "r²SCAN", "program": "our DFT code", "energy_above_hull_meV_per_atom": 38, "magnetic_order": "none"}, "notes_on_the_results": {"notes": ["The remaining notes are on the crystal's structure and ground state.", "Another structure of this formula, one built by analogy with a form of Ti₂C, in space group Fd-3m, lies 30 meV per atom below the crystal."]}, "run_times": {"this_property": ["Our DFT code, r²SCAN single point with Bader charges (3 atoms, 5,324 k-points): 23 s on 4 vCPUs (AMD EPYC)."]}}